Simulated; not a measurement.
{"formula": "MgMn3Fe3P4", "space_group": "P-6m2", "property": "magnetic ground state among collinear orders", "method": {"name": "r²SCAN", "program": "dft", "known_error": "On metals of V to Ni other than oxides and halides in our tests, it told rightly whether a magnet has a net moment or is an antiferromagnet in 82 of 96, made strong magnets' net moments 14% too large on average, and gave moments to 13 of 22 that have no magnetic order. Its competing phases and elements may have used any of our builds. Put on one zero, their energies agreed within 0.13 meV per atom in nine of ten, but about one magnetic run in fifty ended in another state."}, "notes": ["The moments are spins alone, and a site's is that within a sphere whose radius is about 0.4 of its atom's shortest bond.", "A label such as P1 counts that element's sites, in the structure's order.", "r²SCAN puts the magnetic metals Cr, Fe and Co too low in energy beside many of their compounds, so one that has been made can seem unstable, most of all where that element is among its competing phases.", "Plain r²SCAN's moments in the antiferromagnetic metals that we tested were about right where the measured ones are large, but 1 to 2 μB too high where those are about 2 μB or less. Plain r²SCAN also gives moments, small or large, to many metals that have no magnetic order."], "caution": "Some of these results are doubtful; see the notes after them.", "structure": {"cell": {"a": 6.949, "c": 3.345}, "sites": [["Mg", "1a", 0, 0, 0], ["Mn", "3k", 0.2018, 0.7982, 0.5], ["Fe", "3j", 0.533, 0.467, 0], ["P", "1c", "1/3", "2/3", 0], ["P", "3k", 0.8211, 0.1789, 0.5]], "relaxed_in": "r²SCAN", "starting_structure": "a calculated one from the Open Quantum Materials Database"}, "values": {"magnetic_order": "antiferromagnetic", "kind_of_order_is_decided_in_this_method": true, "net_moment_μB_per_formula_unit": 0.0, "site_moments_μB": {"Mn": [2.61, -2.61, 2.51, -2.51], "Fe": [2.59, -2.59, 2.42, -2.42], "P1": [0.12, -0.12], "P2": [0.09, -0.09, 0.0]}, "list_of_orders": [{"order": "the ground state's order (spins opposed in none of the Fe–Mn pairs at 2.69 Å, 2/3 of the Fe–Fe pairs at 2.74 Å, 2/3 of the Fe–Mn pairs at 4.32 Å and none at 4.34 Å)", "energy_meV_per_magnetic_atom": -37}, {"order": "spins opposed in 1/3 of the Fe–Mn pairs at 2.69 Å, none of the Fe–Fe pairs at 2.74 Å, 1/3 of the Fe–Mn pairs at 4.32 Å and 1/3 at 4.34 Å", "energy_meV_per_magnetic_atom": -13.1}, {"order": "parallel spins", "energy_meV_per_magnetic_atom": 0}, {"order": "Fe opposed to Mn (spins opposed in all of the Fe–Mn pairs at 2.69 Å, none of the Fe–Fe pairs at 2.74 Å, all of the Fe–Mn pairs at 4.32 Å and all at 4.34 Å) (2.0 μB on Mn)", "energy_meV_per_magnetic_atom": 107}]}, "ground_state": {"method": "r²SCAN", "program": "dft", "energy_above_hull_meV_per_atom": 134}, "notes_on_the_results": {"notes": ["By their coarse meshes of k-points, the list's energies can be several meV off.", "Spins are parallel out to 2.74 Å, and opposed in 2/3 of the Fe–Fe pairs at 2.79 Å and in none at 3.34 Å. The spins form (100) layers 1.6 to 2.2 Å apart, three up and three down.", "This is the lowest state found from 20 collinear starts. The list's distances and energies, per Mn or Fe atom, are from rougher runs with fewer k-points, on the structure relaxed from parallel spins. With the two compared states relaxed and with the full k-points, this state lies 50 meV per Mn or Fe atom below parallel spins. The list leaves out further states, from +8.5 up.", "By our own fit to the orders' energies, the couplings compete. So a non-collinear order, which this search leaves out, may be lower.", "In its magnetic order, a distortion shifts atoms by up to 0.03 Å, which is averaged out in the structure that is given."]}}